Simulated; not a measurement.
{"formula": "CaWO4", "space_group": "I4_1/a", "property": "relaxed structure and ground state", "method": {"name": "rev-vdW-DF2", "program": "VASP 6.6.1", "in_general": "The crystal is relaxed with density functional theory in VASP, a plane-wave PAW code, using rev-vdW-DF2, a nonlocal van der Waals functional, with spin. DFT starts from a learned potential's guess (PET-MAD or PET-OMat) where that lies near the starting structure, and from the starting structure too where the guess goes far. A few collinear magnetic orders are tried wherever a moment survives, and the relaxation keeps the starting symmetry unless such an order lowers it. All this is at 0 K, for perfectly ordered crystals, without zero-point energy, spin–orbit coupling or a Hubbard U. VASP gives the energies, forces and stresses, and our own optimiser moves the atoms and the cell, with the stress corrected for the finite cutoff."}, "structure": {"origin_choice": 2, "cell": {"a": 5.247, "c": 11.361}, "sites": [["Ca", "4a", 0, 0.25, 0.125], ["W", "4b", 0, 0.25, 0.625], ["O", "16f", 0.1544, 0.0072, 0.7114]], "relaxed_in": "rev-vdW-DF2", "starting_structure": "a measured one from the Crystallography Open Database", "before_relaxation": {"space_group": "I4_1/a", "origin_choice": 2, "cell": {"a": 5.243, "c": 11.374}, "sites": [["Ca", "4a", 0, 0.25, 0.125], ["W", "4b", 0, 0.25, 0.625], ["O", "16f", 0.1488, 0.0038, 0.7159]]}}, "values": {"volume_Å3_per_atom": 13.03, "density_g_per_cm3": 6.11, "formation_energy_eV_per_atom": -2.817, "band_gap_eV": 4.04, "least_direct_gap_eV": 4.04, "magnetic_order": "none"}, "measured": ["Measured at an unlisted temperature: a = 5.243 Å and c = 11.374 Å (Hazen et al., Journal of Physics and Chemistry of Solids, 1985; COD 9009627). The relaxed volume is the same. In the measured cell, the relaxed fractional coordinates put every atom within 0.07 Å of its measured place."], "notes_on_the_results": {"notes": ["Relaxed CaWO₄: space group I4_1/a, 12 atoms in the primitive cell, 13.03 Å³ per atom, 6.11 g/cm³", "Neighbours: Ca has 8 O (4 at 2.44 and 4 at 2.46 Å) [CaO₈ triangular dodecahedron]. W has 4 O at 1.80 Å [WO₄ tetrahedron, angles 107 to 114°]. O has 1 W at 1.80 Å and 2 Ca at 2.44 and 2.46 Å. The shortest Ca–W distance is 3.71 Å, Ca–Ca 3.87 Å and W–W 3.87 Å.", "Formation energy: −2.817 eV per atom, from fcc Ca (space group Fm-3m), bcc W (space group Im-3m) and O₂ molecules.", "Magnetism: no moments survive from a start with parallel spins.", "Band gap (rev-vdW-DF2): 4.04 eV, direct, at Γ."]}, "run_times": {"this_calculation": ["VASP, rev-vdW-DF2 single point, 2 runs (12 atoms): 73 s (128 k-points) and 1.7 min (32 k-points, spin-polarised, light settings) on 16 vCPUs (Intel Xeon).", "The learned potential PET-OMat, finite-difference Hessian to precondition DFT's relaxation (12 atoms): 9 s on 4 vCPUs (AMD EPYC).", "VASP, rev-vdW-DF2 relaxation (12 atoms, 32 k-points, 3 steps): 84 s on 16 vCPUs (AMD EPYC).", "VASP, rev-vdW-DF2 single point with band energies (12 atoms, 75 k-points, bands at 83 k-points): 2.0 min on 16 vCPUs (AMD EPYC).", "Together these used 1.7 vCPU-hours."]}}